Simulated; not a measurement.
{"formula": "Zr3Co8Ga", "space_group": "R3m", "property": "orbital make-up of the electronic states", "method": {"name": "r²SCAN, with Löwdin's projections of the states", "program": "our DFT code", "known_error": "In our tests on 61 crystals, our DFT code and VASP agreed within 0.05 eV on a centre and 1 point on a share nine times in ten, but another choice of orbitals often changes a share by 10 to 60% of itself, and typically moves a centre by 0.1 eV, or by 0.3 for an early metal's d and 0.7 for a metal's p."}, "notes": ["Our DFT code projects the states on free atoms' orbitals, made orthogonal by Löwdin's method, and our own script averages over energy, so counts and shares are approximate.", "A shell's centre is the mean energy of the middle 80% of its filled states, over all its element's atoms, and its marks are the means around their 10% and 90% points. Its count includes its share of the bonds, so a formally empty shell has one too.", "Energies are from the Fermi level, and states are counted down to −12 eV, or −17 for Zr 4d, Ga 4s and Ga 4p. A shell may have gaps between its marks, so its centre is a mean and needn't be a level. Weight in a distant band can pull a mark far out, and the centre too.", "Densities of states are of both spins, and are converged to about 5%, except beside narrow peaks and in dips. Those at the Fermi level are averaged over about 0.1 eV, so beside a steep edge they take in its tail.", "The rest of the states lies in shells that aren't named, such as most elements' outer s, or in no orbital, as between the atoms. Most metals' empty p shells aren't projected on, so their neighbours' counts and shares take in part of that weight.", "The remaining notes are on the crystal's structure and ground state.", "r²SCAN puts the magnetic metals Cr, Fe and Co too low in energy beside many of their compounds, so one that has been made can seem unstable, most of all where that element is among its competing phases.", "r²SCAN can give a metal moments that are too large, or that the real one lacks, and can choose the wrong order."], "structure": {"cell": {"a": 4.856, "c": 23.798}, "sites": [["Zr", "3a", 0, 0, 0], ["Zr", "3a", 0, 0, 0.1276], ["Zr", "3a", 0, 0, 0.5108], ["Co", "3a", 0, 0, 0.3172], ["Co", "3a", 0, 0, 0.8169], ["Co", "9b", 0.1665, 0.8335, 0.3998], ["Co", "9b", 0.1657, 0.8343, 0.9002], ["Ga", "3a", 0, 0, 0.6334]], "relaxed_in": "r²SCAN", "starting_structure": "a calculated one, made by putting other elements into a structure from the Materials Project or the Crystallography Open Database and relaxing it with the learned potential PET-OMat"}, "values": {"filled_shells": {"Zr 4d": {"electrons_per_atom": 3.2, "centre_eV": -2.7, "lower_mark_eV": -5.0, "upper_mark_eV": -0.7}, "Co 3d": {"electrons_per_atom": 7.8, "centre_eV": -2.49, "lower_mark_eV": -4.2, "upper_mark_eV": -0.7}, "Ga 4s": {"electrons_per_atom": 1.3, "centre_eV": -7.27, "lower_mark_eV": -8.9, "upper_mark_eV": -2.7}, "Ga 4p": {"electrons_per_atom": 2.6, "centre_eV": -3.6, "lower_mark_eV": -6.1, "upper_mark_eV": -0.8}}, "states_at_the_fermi_level_per_eV_per_atom": 0.98, "mean_states_per_eV_per_atom_in_ranges_from_the_fermi_level": {"−1.5 to 0 eV": 0.93, "−0.3 to 0 eV": 1.08, "0 to 0.3 eV": 0.57, "0 to 1.5 eV": 1.0}, "shares_at_the_fermi_level_percent": {"Co 3d": 74, "Zr 4d": 13, "Ga 4p": 3, "the rest": 9}, "states_at_the_fermi_level_per_eV_per_atom_of_its_element": {"Zr 4d": 0.52, "Co 3d": 1.08, "Ga 4s": 0.052, "Ga 4p": 0.35}}, "ground_state": {"method": "r²SCAN", "program": "our DFT code", "energy_above_hull_meV_per_atom": 64, "magnetic_order": "ferromagnetic"}, "notes_on_the_results": {"notes": ["Within 1.5 eV of the Fermi level the density of states, per eV and atom and averaged over about 0.1 eV, is highest (1.51) at +0.85 eV. Within 1.5 eV of the Fermi level it is lowest (0.41) at +0.25 eV."]}, "run_times": {"this_property": ["Our DFT code, r²SCAN single point with density of states (12 atoms, 9×9×9 k-mesh, 16×16×16 k-mesh for the density of states, spin-polarised): 3.2 min on 16 vCPUs (AMD EPYC)."]}}